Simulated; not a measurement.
{"formula": "CaGaO(BO3)", "space_group": "Ccc2", "property": "shifts of the vibrations at Γ with pressure", "method": {"name": "harmonic modes at Γ, from force constants by perturbation theory in r²SCAN, in cells with 2% less and more volume, with the shape and atoms relaxed", "program": "The DFT code, with our own scripts for the modes and their slopes", "known_error": "In our tests on 14 insulators without moments, half of 62 measured slopes, all under 10 cm⁻¹ per GPa, were met within 0.4, and nine in ten within 1.1."}, "notes": ["A Grüneisen parameter is −d ln ν/d ln V, and a slope is that times the frequency over the bulk modulus, both at zero pressure and 0 K.", "In our tests, two codes' Grüneisen parameters differed by up to 0.15 for lines above 170 cm⁻¹, and mostly by up to 0.4 for those from 90 to 150, and none under 90 was compared. For a line near 90 cm⁻¹ that pressure softens fast, they were −5.9 and −4.4.", "Polar modes are taken at their transverse frequencies.", "The remaining notes are on the crystal's structure and ground state.", "The gap in r²SCAN is typically 20 to 30% too narrow, by our tests."], "structure": {"cell": {"a": 8.302, "b": 15.485, "c": 5.846}, "sites": [["Ca", "8d", 0.1421, 0.0909, 0], ["Ga", "8d", 0.0178, 0.2941, 0.2731], ["B", "8d", 0.24, 0.3917, 0.5401], ["O", "8d", 0.0368, 0.2288, 0.0182], ["O", "8d", 0.129, 0.0569, 0.5735], ["O", "8d", 0.1528, 0.3701, 0.7333], ["O", "8d", 0.1971, 0.3641, 0.3229]], "relaxed_in": "r²SCAN", "starting_structure": "a measured one from the Crystallography Open Database"}, "values": {"highest_mode_slope_cm-1_per_GPa": 6.8, "highest_mode_gruneisen_parameter": 0.44, "least_gruneisen_parameter_of_modes_from_50_cm-1": -4.3, "modes": [{"frequency_cm-1": 72, "symmetry": "B2", "allowed_in": "Raman and infrared", "gruneisen_parameter": -0.2, "slope_cm-1_per_GPa": -0.1, "kinetic_energy_and_motion": "Ga 57%, O 29%"}, {"frequency_cm-1": 77, "symmetry": "A2", "allowed_in": "Raman", "gruneisen_parameter": -4.3, "slope_cm-1_per_GPa": -3.7, "kinetic_energy_and_motion": "O 73%; shifts BO₃ groups"}, {"frequency_cm-1": 95, "symmetry": "A1", "allowed_in": "Raman and infrared", "gruneisen_parameter": 1.3, "slope_cm-1_per_GPa": 1.4, "kinetic_energy_and_motion": "O 52%, Ga 42%"}, {"frequency_cm-1": 97, "symmetry": "A2", "allowed_in": "Raman", "gruneisen_parameter": 0.8, "slope_cm-1_per_GPa": 0.9, "kinetic_energy_and_motion": "Ga 56%, O 30%"}, {"frequency_cm-1": 106, "symmetry": "A1", "allowed_in": "Raman and infrared", "gruneisen_parameter": 1.2, "slope_cm-1_per_GPa": 1.4, "kinetic_energy_and_motion": "Ga 53%, O 39%"}, {"frequency_cm-1": 123, "symmetry": "B1", "allowed_in": "Raman and infrared", "gruneisen_parameter": 0.1, "slope_cm-1_per_GPa": 0.1, "kinetic_energy_and_motion": "O 44%, Ga 34%, Ca 19%"}, {"frequency_cm-1": 127, "symmetry": "B1", "allowed_in": "Raman and infrared", "gruneisen_parameter": 0.0, "slope_cm-1_per_GPa": 0.0, "kinetic_energy_and_motion": "O 63%, Ca 19%"}, {"frequency_cm-1": 127, "symmetry": "B2", "allowed_in": "Raman and infrared", "gruneisen_parameter": 2.8, "slope_cm-1_per_GPa": 4.1, "kinetic_energy_and_motion": "Ga 45%, O 44%"}, {"frequency_cm-1": 129, "symmetry": "A2", "allowed_in": "Raman", "gruneisen_parameter": -0.3, "slope_cm-1_per_GPa": -0.4, "kinetic_energy_and_motion": "Ga 60%, O 38%"}, {"frequency_cm-1": 137, "symmetry": "A1", "allowed_in": "Raman and infrared", "gruneisen_parameter": 1.4, "slope_cm-1_per_GPa": 2.2, "kinetic_energy_and_motion": "Ca 52%, Ga 37%"}, {"frequency_cm-1": 142, "symmetry": "B2", "allowed_in": "Raman and infrared", "gruneisen_parameter": 0.7, "slope_cm-1_per_GPa": 1.1, "kinetic_energy_and_motion": "Ca 56%, Ga 23%, O 17%"}, {"frequency_cm-1": 145, "symmetry": "B1", "allowed_in": "Raman and infrared", "gruneisen_parameter": -0.2, "slope_cm-1_per_GPa": -0.4, "kinetic_energy_and_motion": "O 57%, Ga 16%, Ca 15%; shifts BO₃ groups"}, {"frequency_cm-1": 158, "symmetry": "B2", "allowed_in": "Raman and infrared", "gruneisen_parameter": -1.7, "slope_cm-1_per_GPa": -3.1, "kinetic_energy_and_motion": "O 75%, Ga 19%; turns BO₃ groups"}, {"frequency_cm-1": 166, "symmetry": "A2", "allowed_in": "Raman", "gruneisen_parameter": 0.6, "slope_cm-1_per_GPa": 1.2, "kinetic_energy_and_motion": "Ca 62%, O 31%"}, {"frequency_cm-1": 176, "symmetry": "B1", "allowed_in": "Raman and infrared", "gruneisen_parameter": 1.28, "slope_cm-1_per_GPa": 2.6, "kinetic_energy_and_motion": "Ca 69%, O 22%"}, {"frequency_cm-1": 179, "symmetry": "A1", "allowed_in": "Raman and infrared", "gruneisen_parameter": -1.06, "slope_cm-1_per_GPa": -2.2, "kinetic_energy_and_motion": "O 68%, Ga 16%"}, {"frequency_cm-1": 185, "symmetry": "A2", "allowed_in": "Raman", "gruneisen_parameter": 0.35, "slope_cm-1_per_GPa": 0.7, "kinetic_energy_and_motion": "Ca 58%, O 34%"}, {"frequency_cm-1": 192, "symmetry": "B2", "allowed_in": "Raman and infrared", "gruneisen_parameter": 0.74, "slope_cm-1_per_GPa": 1.6, "kinetic_energy_and_motion": "Ca 59%, O 37%"}, {"frequency_cm-1": 198, "symmetry": "B2", "allowed_in": "Raman and infrared", "gruneisen_parameter": -0.77, "slope_cm-1_per_GPa": -1.7, "kinetic_energy_and_motion": "O 88%"}, {"frequency_cm-1": 208, "symmetry": "A1", "allowed_in": "Raman and infrared", "gruneisen_parameter": 0.76, "slope_cm-1_per_GPa": 1.8, "kinetic_energy_and_motion": "O 63%, Ca 33%"}, {"frequency_cm-1": 210, "symmetry": "B1", "allowed_in": "Raman and infrared", "gruneisen_parameter": -0.5, "slope_cm-1_per_GPa": -1.2, "kinetic_energy_and_motion": "O 85%; turns BO₃ groups"}, {"frequency_cm-1": 221, "symmetry": "A2", "allowed_in": "Raman", "gruneisen_parameter": 2.58, "slope_cm-1_per_GPa": 6.5, "kinetic_energy_and_motion": "Ca 49%, O 44%"}, {"frequency_cm-1": 225, "symmetry": "B1", "allowed_in": "Raman and infrared", "gruneisen_parameter": 1.32, "slope_cm-1_per_GPa": 3.4, "kinetic_energy_and_motion": "O 50%, Ca 41%"}, {"frequency_cm-1": 226, "symmetry": "B2", "allowed_in": "Raman and infrared", "gruneisen_parameter": 0.42, "slope_cm-1_per_GPa": 1.1, "kinetic_energy_and_motion": "O 49%, Ca 33%"}, {"frequency_cm-1": 230, "symmetry": "A1", "allowed_in": "Raman and infrared", "gruneisen_parameter": 0.95, "slope_cm-1_per_GPa": 2.5, "kinetic_energy_and_motion": "O 71%"}, {"frequency_cm-1": 232, "symmetry": "A2", "allowed_in": "Raman", "gruneisen_parameter": 1.1, "slope_cm-1_per_GPa": 2.9, "kinetic_energy_and_motion": "O 64%, Ca 28%"}, {"frequency_cm-1": 246, "symmetry": "B1", "allowed_in": "Raman and infrared", "gruneisen_parameter": 1.05, "slope_cm-1_per_GPa": 2.9, "kinetic_energy_and_motion": "Ca 40%, Ga 33%, O 26%"}, {"frequency_cm-1": 246, "symmetry": "B2", "allowed_in": "Raman and infrared", "gruneisen_parameter": 1.25, "slope_cm-1_per_GPa": 3.5, "kinetic_energy_and_motion": "O 50%, Ga 25%, Ca 15%"}, {"frequency_cm-1": 248, "symmetry": "A1", "allowed_in": "Raman and infrared", "gruneisen_parameter": 1.41, "slope_cm-1_per_GPa": 4.0, "kinetic_energy_and_motion": "O 47%, Ca 32%, Ga 18%"}, {"frequency_cm-1": 258, "symmetry": "A1", "allowed_in": "Raman and infrared", "gruneisen_parameter": 0.91, "slope_cm-1_per_GPa": 2.7, "kinetic_energy_and_motion": "O 55%, Ca 25%"}, {"frequency_cm-1": 260, "symmetry": "B1", "allowed_in": "Raman and infrared", "gruneisen_parameter": 0.78, "slope_cm-1_per_GPa": 2.3, "kinetic_energy_and_motion": "O 59%, Ga 22%, Ca 16%"}, {"frequency_cm-1": 260, "symmetry": "A2", "allowed_in": "Raman", "gruneisen_parameter": 1.27, "slope_cm-1_per_GPa": 3.8, "kinetic_energy_and_motion": "O 59%, Ga 20%, Ca 19%"}, {"frequency_cm-1": 263, "symmetry": "B2", "allowed_in": "Raman and infrared", "gruneisen_parameter": 2.07, "slope_cm-1_per_GPa": 6.2, "kinetic_energy_and_motion": "Ca 47%, O 35%, Ga 15%"}, {"frequency_cm-1": 276, "symmetry": "A1", "allowed_in": "Raman and infrared", "gruneisen_parameter": 1.53, "slope_cm-1_per_GPa": 4.8, "kinetic_energy_and_motion": "Ca 72%, O 20%"}, {"frequency_cm-1": 282, "symmetry": "A2", "allowed_in": "Raman", "gruneisen_parameter": 1.65, "slope_cm-1_per_GPa": 5.3, "kinetic_energy_and_motion": "O 74%, Ga 16%; turns BO₃ groups"}, {"frequency_cm-1": 302, "symmetry": "B1", "allowed_in": "Raman and infrared", "gruneisen_parameter": 0.97, "slope_cm-1_per_GPa": 3.4, "kinetic_energy_and_motion": "Ga 53%, O 28%, Ca 17%"}, {"frequency_cm-1": 316, "symmetry": "A2", "allowed_in": "Raman", "gruneisen_parameter": 0.95, "slope_cm-1_per_GPa": 3.4, "kinetic_energy_and_motion": "Ga 48%, O 36%"}, {"frequency_cm-1": 316, "symmetry": "A1", "allowed_in": "Raman and infrared", "gruneisen_parameter": 1.72, "slope_cm-1_per_GPa": 6.2, "kinetic_energy_and_motion": "O 68%, Ca 23%; turns BO₃ groups"}, {"frequency_cm-1": 329, "symmetry": "B1", "allowed_in": "Raman and infrared", "gruneisen_parameter": 1.24, "slope_cm-1_per_GPa": 4.7, "kinetic_energy_and_motion": "O 69%"}, {"frequency_cm-1": 337, "symmetry": "A2", "allowed_in": "Raman", "gruneisen_parameter": 0.49, "slope_cm-1_per_GPa": 1.9, "kinetic_energy_and_motion": "O 55%, Ca 24%, Ga 18%"}, {"frequency_cm-1": 343, "symmetry": "B2", "allowed_in": "Raman and infrared", "gruneisen_parameter": 1.93, "slope_cm-1_per_GPa": 7.6, "kinetic_energy_and_motion": "O 69%, Ca 25%; turns BO₃ groups"}, {"frequency_cm-1": 346, "symmetry": "A1", "allowed_in": "Raman and infrared", "gruneisen_parameter": 1.04, "slope_cm-1_per_GPa": 4.1, "kinetic_energy_and_motion": "O 80%; turns BO₃ groups"}, {"frequency_cm-1": 357, "symmetry": "B2", "allowed_in": "Raman and infrared", "gruneisen_parameter": 1.12, "slope_cm-1_per_GPa": 4.6, "kinetic_energy_and_motion": "O 82%; turns BO₃ groups"}, {"frequency_cm-1": 359, "symmetry": "B1", "allowed_in": "Raman and infrared", "gruneisen_parameter": 1.37, "slope_cm-1_per_GPa": 5.6, "kinetic_energy_and_motion": "O 77%; turns BO₃ groups"}, {"frequency_cm-1": 376, "symmetry": "A2", "allowed_in": "Raman", "gruneisen_parameter": 1.03, "slope_cm-1_per_GPa": 4.5, "kinetic_energy_and_motion": "O 76%; turns BO₃ groups"}, {"frequency_cm-1": 428, "symmetry": "B1", "allowed_in": "Raman and infrared", "gruneisen_parameter": 0.93, "slope_cm-1_per_GPa": 4.6, "kinetic_energy_and_motion": "O 57%, Ga 25%, B 16%; shifts BO₃ groups"}, {"frequency_cm-1": 438, "symmetry": "B2", "allowed_in": "Raman and infrared", "gruneisen_parameter": 0.83, "slope_cm-1_per_GPa": 4.1, "kinetic_energy_and_motion": "O 64%, B 20%, Ga 15%; shifts BO₃ groups"}, {"frequency_cm-1": 451, "symmetry": "A2", "allowed_in": "Raman", "gruneisen_parameter": 1.03, "slope_cm-1_per_GPa": 5.3, "kinetic_energy_and_motion": "O 58%, Ga 25%, B 16%; shifts BO₃ groups"}, {"frequency_cm-1": 464, "symmetry": "A1", "allowed_in": "Raman and infrared", "gruneisen_parameter": 0.93, "slope_cm-1_per_GPa": 4.9, "kinetic_energy_and_motion": "O 62%, B 23%; shifts BO₃ groups"}, {"frequency_cm-1": 596, "symmetry": "A1", "allowed_in": "Raman and infrared", "gruneisen_parameter": 0.89, "slope_cm-1_per_GPa": 6.0, "kinetic_energy_and_motion": "O 84%; stretches Ga–O"}, {"frequency_cm-1": 602, "symmetry": "B1", "allowed_in": "Raman and infrared", "gruneisen_parameter": 0.91, "slope_cm-1_per_GPa": 6.3, "kinetic_energy_and_motion": "O 77%, Ga 22%; stretches Ga–O"}, {"frequency_cm-1": 618, "symmetry": "A2", "allowed_in": "Raman", "gruneisen_parameter": 1.04, "slope_cm-1_per_GPa": 7.3, "kinetic_energy_and_motion": "O 77%, Ga 23%; stretches Ga–O"}, {"frequency_cm-1": 631, "symmetry": "B2", "allowed_in": "Raman and infrared", "gruneisen_parameter": 0.91, "slope_cm-1_per_GPa": 6.5, "kinetic_energy_and_motion": "O 87%; stretches Ga–O"}, {"frequency_cm-1": 639, "symmetry": "B2", "allowed_in": "Raman and infrared", "gruneisen_parameter": 0.47, "slope_cm-1_per_GPa": 3.5, "kinetic_energy_and_motion": "O 92%; bends BO₃ groups"}, {"frequency_cm-1": 645, "symmetry": "A1", "allowed_in": "Raman and infrared", "gruneisen_parameter": 0.58, "slope_cm-1_per_GPa": 4.3, "kinetic_energy_and_motion": "O 98%; bends BO₃ groups"}, {"frequency_cm-1": 650, "symmetry": "A2", "allowed_in": "Raman", "gruneisen_parameter": 0.45, "slope_cm-1_per_GPa": 3.3, "kinetic_energy_and_motion": "O 95%; bends BO₃ groups"}, {"frequency_cm-1": 655, "symmetry": "B1", "allowed_in": "Raman and infrared", "gruneisen_parameter": 0.55, "slope_cm-1_per_GPa": 4.1, "kinetic_energy_and_motion": "O 94%; bends BO₃ groups"}, {"frequency_cm-1": 676, "symmetry": "B2", "allowed_in": "Raman and infrared", "gruneisen_parameter": 0.78, "slope_cm-1_per_GPa": 6.0, "kinetic_energy_and_motion": "O 83%, Ga 17%; stretches Ga–O"}, {"frequency_cm-1": 677, "symmetry": "A1", "allowed_in": "Raman and infrared", "gruneisen_parameter": 0.78, "slope_cm-1_per_GPa": 6.0, "kinetic_energy_and_motion": "O 84%, Ga 16%; stretches Ga–O"}, {"frequency_cm-1": 702, "symmetry": "B1", "allowed_in": "Raman and infrared", "gruneisen_parameter": 0.56, "slope_cm-1_per_GPa": 4.5, "kinetic_energy_and_motion": "O 85%; bends BO₃ groups"}, {"frequency_cm-1": 702, "symmetry": "A1", "allowed_in": "Raman and infrared", "gruneisen_parameter": 0.51, "slope_cm-1_per_GPa": 4.1, "kinetic_energy_and_motion": "O 86%; bends BO₃ groups"}, {"frequency_cm-1": 705, "symmetry": "B2", "allowed_in": "Raman and infrared", "gruneisen_parameter": 0.44, "slope_cm-1_per_GPa": 3.5, "kinetic_energy_and_motion": "O 78%, B 17%; bends BO₃ groups"}, {"frequency_cm-1": 706, "symmetry": "A2", "allowed_in": "Raman", "gruneisen_parameter": 0.19, "slope_cm-1_per_GPa": 1.5, "kinetic_energy_and_motion": "O 52%, B 47%; bends BO₃ groups"}, {"frequency_cm-1": 710, "symmetry": "B1", "allowed_in": "Raman and infrared", "gruneisen_parameter": -0.02, "slope_cm-1_per_GPa": -0.2, "kinetic_energy_and_motion": "B 74%, O 26%; bends BO₃ groups"}, {"frequency_cm-1": 710, "symmetry": "B2", "allowed_in": "Raman and infrared", "gruneisen_parameter": 0.06, "slope_cm-1_per_GPa": 0.5, "kinetic_energy_and_motion": "B 64%, O 35%; bends BO₃ groups"}, {"frequency_cm-1": 711, "symmetry": "A2", "allowed_in": "Raman", "gruneisen_parameter": 0.28, "slope_cm-1_per_GPa": 2.3, "kinetic_energy_and_motion": "O 58%, B 41%; bends BO₃ groups"}, {"frequency_cm-1": 722, "symmetry": "A1", "allowed_in": "Raman and infrared", "gruneisen_parameter": -0.02, "slope_cm-1_per_GPa": -0.2, "kinetic_energy_and_motion": "B 74%, O 25%; bends BO₃ groups"}, {"frequency_cm-1": 748, "symmetry": "B1", "allowed_in": "Raman and infrared", "gruneisen_parameter": 0.68, "slope_cm-1_per_GPa": 5.8, "kinetic_energy_and_motion": "O 95%; stretches Ga–O"}, {"frequency_cm-1": 749, "symmetry": "A2", "allowed_in": "Raman", "gruneisen_parameter": 0.72, "slope_cm-1_per_GPa": 6.2, "kinetic_energy_and_motion": "O 94%; stretches Ga–O"}, {"frequency_cm-1": 966, "symmetry": "B1", "allowed_in": "Raman and infrared", "gruneisen_parameter": 0.42, "slope_cm-1_per_GPa": 4.6, "kinetic_energy_and_motion": "O 98%; stretches B–O symmetrically"}, {"frequency_cm-1": 969, "symmetry": "A2", "allowed_in": "Raman", "gruneisen_parameter": 0.44, "slope_cm-1_per_GPa": 4.9, "kinetic_energy_and_motion": "O 98%; stretches B–O symmetrically"}, {"frequency_cm-1": 971, "symmetry": "B2", "allowed_in": "Raman and infrared", "gruneisen_parameter": 0.43, "slope_cm-1_per_GPa": 4.8, "kinetic_energy_and_motion": "O 98%; stretches B–O symmetrically"}, {"frequency_cm-1": 973, "symmetry": "A1", "allowed_in": "Raman and infrared", "gruneisen_parameter": 0.45, "slope_cm-1_per_GPa": 5.0, "kinetic_energy_and_motion": "O 99%; stretches B–O symmetrically"}, {"frequency_cm-1": 1233, "symmetry": "B2", "allowed_in": "Raman and infrared", "gruneisen_parameter": 0.48, "slope_cm-1_per_GPa": 6.8, "kinetic_energy_and_motion": "B 74%, O 26%; stretches B–O antisymmetrically"}, {"frequency_cm-1": 1236, "symmetry": "A1", "allowed_in": "Raman and infrared", "gruneisen_parameter": 0.49, "slope_cm-1_per_GPa": 6.9, "kinetic_energy_and_motion": "B 74%, O 26%; stretches B–O antisymmetrically"}, {"frequency_cm-1": 1268, "symmetry": "B1", "allowed_in": "Raman and infrared", "gruneisen_parameter": 0.44, "slope_cm-1_per_GPa": 6.3, "kinetic_energy_and_motion": "B 71%, O 28%; stretches B–O antisymmetrically"}, {"frequency_cm-1": 1279, "symmetry": "A2", "allowed_in": "Raman", "gruneisen_parameter": 0.43, "slope_cm-1_per_GPa": 6.2, "kinetic_energy_and_motion": "B 72%, O 28%; stretches B–O antisymmetrically"}, {"frequency_cm-1": 1296, "symmetry": "B1", "allowed_in": "Raman and infrared", "gruneisen_parameter": 0.47, "slope_cm-1_per_GPa": 7.0, "kinetic_energy_and_motion": "B 75%, O 25%; stretches B–O antisymmetrically"}, {"frequency_cm-1": 1317, "symmetry": "B2", "allowed_in": "Raman and infrared", "gruneisen_parameter": 0.44, "slope_cm-1_per_GPa": 6.6, "kinetic_energy_and_motion": "B 74%, O 26%; stretches B–O antisymmetrically"}, {"frequency_cm-1": 1320, "symmetry": "A2", "allowed_in": "Raman", "gruneisen_parameter": 0.5, "slope_cm-1_per_GPa": 7.5, "kinetic_energy_and_motion": "B 73%, O 27%; stretches B–O antisymmetrically"}, {"frequency_cm-1": 1364, "symmetry": "A1", "allowed_in": "Raman and infrared", "gruneisen_parameter": 0.44, "slope_cm-1_per_GPa": 6.8, "kinetic_energy_and_motion": "B 71%, O 29%; stretches B–O antisymmetrically"}], "bulk_modulus_GPa": 88, "percent_change_of_axes_for_1_percent_of_volume": {"a": 0.46, "b": 0.3, "c": 0.24}}, "ground_state": {"method": "r²SCAN", "program": "dft", "energy_above_hull_meV_per_atom": 10, "magnetic_order": "none"}, "notes_on_the_results": {"notes": ["A separate calculation of its harmonic spectrum, by frozen waves, found no imaginary mode at its own wavevectors."]}, "run_times": {"this_property": ["r²SCAN relaxation in a fixed cell, 8 runs (28 atoms, 120 k-points): from 20 s (3 steps) to 49 s (5 steps) on 16 vCPUs (AMD EPYC), summing to 4.5 min.", "r²SCAN DFPT Γ-point phonons with their ground state, 3 runs (28 atoms, 24 k-points): 54 to 67 s each on 16 vCPUs (AMD EPYC), summing to 3.1 min.", "Together these used 2.0 vCPU-hours."]}}